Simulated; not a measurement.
{"formula": "ZnAmCl4", "space_group": "I4_1/a", "property": "band gap", "method": {"name": "HSE06, without phonons or spin–orbit coupling, but for the values that name the coupling", "program": "our DFT code", "known_error": "We have no test on such magnets, and in our tests on four magnetic dioxides of actinides HSE06 missed the measured gap by 0.3 eV on average."}, "notes": ["With americium this gap may depend on the code: in our one test, of its diiodide, VASP's was 0.4 eV narrower than our DFT code's.", "That is with the moments along c, and is only an estimate, since a magnet's band edges may be other states in the two methods.", "Coordinates of k are in the reciprocal axes of the conventional cell.", "The remaining notes are on the crystal's structure and ground state.", "Nearly all the compounds of Am from which the hull is built are copies of like elements' compounds, so a missing competing phase is likelier than usual.", "In our tests against measurement, r²SCAN bound trivalent americium too weakly, by about 0.8 eV for each Am atom, and tetravalent by 0.4. So it can make americium divalent where it really isn't.", "r²SCAN puts the filled 5f levels of americium too high and the empty ones too low, so the real gap may be much wider than r²SCAN's, as it was by 1.5 to 2 eV in our tests of three dioxides.", "r²SCAN+rVV10 can choose the wrong magnetic order, or give one to a crystal that really has none."], "caution": "The crystal's structure or ground state is in some doubt; see the notes after the results.", "values": {"band_gap_eV": 2.46, "gap_type": "indirect", "valence_top_at": "zone-boundary point k = (0.5, 0, 0.5)", "conduction_bottom_at": "Γ", "least_direct_gap_eV": 2.53, "least_direct_gap_at": "Γ", "band_gap_with_spin_orbit_eV": 1.84}, "structure": {"origin_choice": 2, "cell": {"a": 6.443, "c": 14.106}, "sites": [["Zn", "4a", 0, 0.25, 0.125], ["Am", "4b", 0, 0.25, 0.625], ["Cl", "16f", 0.1593, 0.0095, 0.7924]], "relaxed_in": "r²SCAN+rVV10", "starting_structure": "a guess, made by putting other elements into another crystal's structure, with its cell estimated from like compounds, by learned potentials and a fit to DFT's volumes"}, "ground_state": {"method": "r²SCAN+rVV10", "program": "our DFT code", "energy_above_hull_meV_per_atom": 22, "band_gap_eV": 1.18, "band_gap_with_spin_orbit_eV": 0.56, "magnetic_order": "antiferromagnetic", "kind_of_order_is_decided_in_this_method": false}, "notes_on_the_results": {"notes": ["The gap with spin–orbit coupling is HSE06's, less the 0.62 eV that the coupling takes from the gap in r²SCAN+rVV10 on this structure.", "The remaining notes are on the crystal's structure and ground state.", "The magnetic order is undecided, since the lowest states are too close to rank with confidence.", "The gap depends on the order: in r²SCAN+rVV10 and on the same k-points, another state, with a net moment of 7.0 μB per formula unit, has a gap that is 0.15 eV narrower."]}, "run_times": {"this_property": ["Our DFT code, HSE06 single point with band energies (12 atoms, 32 k-points, bands at 3 k-points, spin-polarised): 3.0 min on 16 vCPUs (Intel Xeon)."]}}